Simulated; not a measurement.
{"formula": "Rb3Na2NpO6", "space_group": "C2/m", "property": "spin–orbit splittings at the band edges", "method": {"name": "r²SCAN with spin–orbit coupling", "program": "dft", "known_error": "In our tests on 11 semiconductors with no atom heavier than tellurium, r²SCAN's split-off energies were typically 5% under the measured ones (in Carrier and Wei, arXiv:cond-mat/0403409), while its gaps are usually too narrow, and its spin splittings have had only one test against measurement (Sakano et al., arXiv:1205.3005)."}, "notes": ["The bands, and so the gap, were made self-consistent with spin–orbit coupling, with no atom moved.", "The crystal has an inversion, which with time reversal keeps every level twofold, so no band's spins are split.", "Coordinates of k are in the reciprocal axes of the conventional cell.", "The remaining notes are on the crystal's structure and ground state.", "Where empty 5f levels set the gap, that in r²SCAN can be far narrower than a hybrid functional's, and we haven't tested it against measurement.", "With spin–orbit coupling a gap in r²SCAN is usually too narrow, so it needn't be nearer the real one than the gap without."], "structure": {"cell": {"a": 6.069, "b": 10.518, "c": 6.609, "beta": 106.95}, "sites": [["Rb", "2a", 0, 0, 0], ["Rb", "4g", 0, 0.3205, 0], ["Na", "4h", 0, 0.1665, 0.5], ["Np", "2d", 0, 0.5, 0.5], ["O", "4i", 0.2909, 0, 0.6916], ["O", "8j", 0.1995, 0.3625, 0.68]], "relaxed_in": "r²SCAN", "starting_structure": "a calculated one from the Alexandria database"}, "values": {"r²SCAN_gap_without_the_coupling_eV": 1.56, "r²SCAN_gap_with_the_coupling_eV": 1.19, "valence_top_at": "zone-boundary point k = (0, 1, 0)", "conduction_bottom_at": "zone-boundary point k = (0, 1, 0.5)", "valence_spin_splitting_meV": 0, "valence_spin_splitting_coefficient_α_eV_Å": 0, "conduction_spin_splitting_meV": 0, "conduction_spin_splitting_coefficient_α_eV_Å": 0}, "ground_state": {"method": "r²SCAN", "program": "dft", "energy_above_hull_meV_per_atom": 30, "magnetic_order": "none"}, "notes_on_the_results": {"notes": ["Without the coupling, the valence edge at the zone-boundary point k = (0, 1, 0) has three levels within 185 meV. With it, the second pair of levels there lies 109 meV lower than the first, and the third 640 meV lower. The closest fit to one threefold level has a split-off energy of 564 meV. That doesn't count as a value, since without the coupling another level lies only 147 meV beyond them, and may be among those pairs.", "Without the coupling, the conduction edge isn't a threefold level that lies clear of the other bands, so it gets no split-off energy."]}, "run_times": {"this_property": ["r²SCAN+SOC single point with band energies (12 atoms, 48 k-points, with a search for the band edges over many further k-points): 3.0 min on 16 vCPUs (Intel Xeon)."]}}